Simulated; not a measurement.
{"material": "amorphous Ge₄₂Te₅₈", "family": "infrared chalcogenide glasses", "design": {"base": "Ge", "second": "Te", "second_percent": 58, "third": null, "third_percent": 0, "fourth": null, "fourth_percent": 0}, "nominal_atomic_percent": {"Ge": 42.0, "Te": 58.0}, "method": "One cell of this glass, which learned potentials quenched from the melt and DFT then relaxed. One cell's values scatter about the glass's. The melts were cooled under a load, which was chosen to bring six trial glasses near their measured densities. So fast a quench leaves more disorder than a real glass has, and the composition may really crystallise or unmix. VASP then calculated the cells in r²SCAN+rVV10 at one k-point, without spin. A cell counts as relaxed if no force is over 0.15 eV/Å. A learned potential proposes how the ions follow a strain or a field, and directions in which it slides are pinned. That can leave one cell's modulus a fifth too high. The moduli are Voigt's averages, an upper bound. Neighbours are counted within 0.4 Å of the sum of their covalent radii but not across four-membered rings, and their means are over the atoms. The mean bond length averages each kind of bond's median. The formation energy is from the elements' crystals and molecules, whose runs had their own cutoff and k-meshes, with no correction. The electrons' responses are plain r²SCAN's. The spectrum is of independent electrons on a finer mesh, with the empty bands raised by HSE06's shift. Tauc's line is fitted where α is 100,000 to 400,000 per cm. The index is at 1550 nm, from that spectrum alone. The index leaves out the defects' absorption, below the Tauc gap or under 0.25 eV in r²SCAN. A nearly gapless cell's index can be a fifth from the others'.", "check_against_measurements": {"summary": "Against measurements on chalcogenide films and glasses, this method's mean error, and its root-mean-square error in a change, were: density 3% low and 4% (32 cases, and 1 with no value); Young's modulus 14% low and 20% (32 cases); index 7% high and 11% (18 cases); dielectric constant κ 4% high and 24% (8 cases, and 2 with no value); Tauc gap 22% low and 29% (27 cases). Over amorphous materials of all sorts, they were 1% high and 2% for 50 bond lengths, and 1% high and 13% for 53 coordination numbers. Between like materials the Tauc gap did no better than predicting no change. There were too few cases to judge dielectric constant κ. No formation energy or thermal conductivity was compared.", "properties": {"density": {"bar": "met", "least_change_taken_as_resolved": "10%"}, "Young's modulus": {"bar": "missed, with an error in a change of 20%, against a bar of 13% and 44% for predicting no change", "least_change_taken_as_resolved": "22%"}, "refractive index": {"bar": "missed, with an error in a change of 11%, against a bar of 3.5% and 22% for predicting no change", "least_change_taken_as_resolved": "13%"}, "mean bond length": {"bar": "missed, with an error in a change of 2.7% among films, against a bar of 2% and 22% for predicting no change", "least_change_taken_as_resolved": "4%"}, "mean coordination number": {"bar": "missed, with an error in a change of 13% (15% among films), against a bar of 10% and 69% for predicting no change", "least_change_taken_as_resolved": "17%"}}, "failed": {"Tauc gap, between like materials": "an error in a change of 29%, against a bar of 9% and 24% for predicting no change"}}, "atoms_in_the_cell": {"Ge": 42, "Te": 58}, "density_g_per_cm3": 5.553, "youngs_modulus_gpa": 28.357, "mean_coordination": 2.82, "mean_bond_length_angstrom": 2.742, "formation_energy_ev_per_atom": 0.068, "bulk_modulus_gpa": 21.528, "shear_modulus_gpa": 11.073, "failures": [], "structure_from_the_learned_potential": {"cubic_cell_side_angstrom": 14.642, "positions_angstrom": {"Ge": [[6.683, 6.839, 5.699], [1.651, 7.045, 13.318], [11.398, 1.333, 5.652], [10.32, 4.268, 14.527], [2.431, 3.358, 4.81], [13.119, 9.072, 5.843], [9.71, 12.741, 14.075], [0.569, 6.888, 3.062], [14.411, 12.381, 6.561], [11.41, 14.559, 11.894], [8.954, 3.16, 7.69], [12.381, 4.417, 12.756], [13.975, 1.273, 4.557], [2.239, 11.052, 14.287], [6.037, 4.733, 13.734], [8.937, 9.697, 4.974], [3.342, 7.173, 0.768], [6.087, 5.251, 9.759], [0.025, 11.581, 3.233], [0.841, 13.466, 1.807], [6.109, 13.583, 13.291], [8.939, 1.409, 14.146], [0.94, 3.96, 11.396], [6.106, 11.257, 11.075], [4.468, 1.705, 7.384], [1.326, 9.046, 8.354], [12.939, 9.911, 1.629], [7.051, 7.381, 1.734], [4.371, 12.298, 0.116], [1.095, 5.764, 7.099], [4.379, 2.165, 11.573], [9.665, 10.69, 11.187], [9.656, 4.065, 3.764], [8.298, 8.875, 8.541], [8.26, 7.428, 12.396], [7.93, 0.817, 5.15], [13.151, 1.442, 10.679], [2.85, 1.71, 0.945], [4.2, 9.848, 3.433], [0.557, 14.243, 7.997], [2.334, 1.155, 8.819], [12.812, 11.759, 8.474]], "Te": [[0.553, 3.13, 8.975], [4.645, 7.137, 3.17], [5.397, 13.667, 7.46], [3.647, 4.665, 6.66], [0.084, 4.526, 4.559], [1.586, 8.232, 5.884], [12.69, 0.352, 8.177], [9.354, 0.207, 7.212], [8.192, 11.789, 9.345], [11.794, 4.068, 2.073], [9.214, 11.874, 3.593], [14.255, 6.207, 11.389], [14.333, 2.576, 13.208], [14.38, 6.274, 0.491], [0.381, 12.838, 13.99], [9.891, 7.015, 0.019], [4.204, 3.09, 2.876], [6.061, 2.374, 9.53], [6.07, 13.648, 4.835], [10.6, 9.972, 6.911], [0.396, 12.384, 10.071], [12.577, 7.897, 3.462], [2.333, 6.99, 9.586], [8.93, 7.198, 4.094], [7.952, 4.77, 11.747], [13.501, 9.112, 9.275], [7.577, 4.683, 1.343], [1.848, 9.637, 1.846], [6.541, 9.628, 6.049], [2.668, 0.278, 11.294], [8.079, 6.021, 7.989], [2.095, 4.78, 1.278], [3.387, 4.538, 12.074], [10.215, 8.207, 10.557], [6.061, 8.493, 10.359], [6.967, 3.134, 5.776], [5.55, 1.587, 13.824], [11.096, 4.002, 6.161], [12.911, 13.318, 4.626], [1.848, 9.49, 12.294], [2.672, 11.191, 8.877], [11.859, 11.856, 11.941], [7.633, 13.945, 0.875], [9.68, 1.305, 3.273], [1.897, 0.858, 5.445], [3.47, 13.818, 2.084], [0.042, 1.31, 1.952], [10.304, 10.624, 1.396], [11.482, 0.272, 14.534], [12.064, 8.596, 13.894], [12.848, 6.972, 7.585], [5.848, 10.62, 1.436], [4.496, 8.293, 8.063], [8.774, 0.075, 11.75], [7.869, 10.539, 13.088], [1.852, 11.707, 5.185], [5.51, 7.39, 13.817], [11.344, 3.364, 10.549]]}}, "structure_relaxed_by_dft": {"cubic_cell_side_angstrom": 14.621, "positions_angstrom": {"Ge": [[6.746, 6.944, 5.452], [1.379, 7.194, 13.532], [11.364, 1.209, 5.853], [10.122, 4.123, 14.531], [2.331, 3.302, 4.755], [13.062, 9.226, 5.987], [9.937, 12.51, 14.191], [0.482, 6.716, 3.178], [14.586, 12.003, 6.629], [11.274, 0.084, 11.734], [8.8, 3.301, 7.633], [12.194, 4.608, 12.651], [13.996, 1.132, 4.616], [2.371, 10.919, 14.273], [6.028, 4.865, 13.678], [9.041, 9.803, 4.902], [3.289, 6.916, 0.783], [5.903, 5.272, 9.674], [0.072, 11.628, 3.317], [0.868, 13.429, 1.819], [6.337, 13.585, 13.263], [9.216, 1.433, 14.248], [1.036, 3.846, 11.464], [5.918, 11.229, 11.062], [4.343, 1.689, 7.395], [1.175, 8.877, 8.367], [13.477, 9.905, 1.672], [7.136, 7.5, 1.637], [4.552, 12.161, 0.101], [1.034, 5.661, 7.143], [4.459, 2.143, 11.68], [9.451, 10.82, 10.961], [9.712, 3.97, 3.855], [8.187, 8.955, 8.448], [8.123, 7.564, 12.235], [7.868, 0.804, 5.245], [12.916, 1.724, 10.528], [2.886, 1.53, 0.719], [4.302, 9.615, 3.552], [0.695, 14.018, 8.013], [2.313, 1.114, 8.87], [12.774, 11.756, 8.718]], "Te": [[0.503, 3.061, 9.016], [4.752, 6.862, 3.18], [5.204, 13.556, 7.573], [3.555, 4.548, 6.671], [14.518, 4.424, 4.65], [1.557, 8.087, 5.871], [12.772, 0.197, 8.25], [9.216, 0.353, 7.432], [7.829, 11.922, 9.217], [11.755, 3.978, 1.964], [9.462, 12.066, 3.671], [14.529, 6.227, 11.421], [14.031, 2.562, 13.101], [14.007, 6.286, 0.569], [0.347, 12.561, 14.05], [9.839, 7.131, 14.366], [3.993, 3.188, 2.649], [6.004, 2.378, 9.493], [6.103, 13.489, 4.989], [10.586, 10.279, 6.953], [0.521, 12.328, 10.183], [12.625, 8.078, 3.548], [2.431, 6.855, 9.49], [9.13, 7.202, 4.07], [7.852, 4.909, 11.624], [13.418, 9.008, 9.498], [7.646, 4.685, 1.245], [1.998, 9.267, 1.755], [6.531, 9.683, 5.785], [2.667, 0.32, 11.379], [7.911, 6.07, 7.91], [1.692, 4.673, 1.302], [3.446, 4.466, 12.352], [10.059, 8.282, 10.418], [5.982, 8.531, 10.257], [7.023, 3.265, 5.518], [5.554, 1.535, 13.986], [11.153, 3.915, 6.239], [13.0, 13.154, 4.724], [1.958, 9.41, 12.204], [2.681, 10.954, 8.835], [11.769, 12.03, 11.514], [7.905, 13.866, 0.861], [9.7, 1.19, 3.378], [1.986, 0.769, 5.344], [3.511, 13.758, 2.022], [14.565, 1.216, 1.982], [10.644, 10.685, 1.49], [11.694, 0.214, 14.33], [11.806, 8.972, 13.701], [12.662, 7.059, 7.641], [6.028, 10.646, 1.687], [4.391, 8.318, 7.895], [8.697, 0.551, 11.7], [7.881, 10.648, 13.046], [2.089, 11.652, 5.046], [5.487, 7.546, 13.848], [11.26, 3.738, 10.262]]}}, "run_times": ["melt and quench on a learned NEP in LAMMPS, and an anneal on PET-MAD-S 1.6, 6 runs (100 atoms): 656 to 902 s each on 4 vCPUs (Intel Xeon).", "r²SCAN+rVV10 relaxation in VASP, 6 runs (100 atoms): 395 to 958 s each on 16 vCPUs (AMD EPYC, Intel Xeon).", "r²SCAN response to a field in VASP (100 atoms): 2,610 s on 16 vCPUs (AMD EPYC).", "r²SCAN+rVV10 force constants in VASP (100 atoms): 658 s on 16 vCPUs (Intel Xeon).", "r²SCAN+rVV10 elastic constants in VASP, 6 runs (100 atoms): 773 to 1,177 s each on 16 vCPUs (AMD EPYC, Intel Xeon).", "HSE06 levels in VASP, 4 runs (100 atoms): 123 to 243 s each on 16 vCPUs (AMD EPYC, Intel Xeon).", "r²SCAN optical spectrum in VASP, 4 runs (100 atoms): 327 to 457 s each on 16 vCPUs (AMD EPYC, Intel Xeon).", "r²SCAN response to a field in VASP, with no result, 3 runs: 69 to 143 s each on 16 vCPUs (AMD EPYC, Intel Xeon)."]}